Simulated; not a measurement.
{"formula": "Pd12Ag3Sb", "space_group": "P4/mmm", "property": "orbital make-up of the electronic states", "method": {"name": "r²SCAN, with Löwdin's projections of the states", "program": "our DFT code", "known_error": "In our tests on 61 crystals, our DFT code and VASP agreed within 0.05 eV on a centre and 1 point on a share nine times in ten, but another choice of orbitals often changes a share by 10 to 60% of itself, and typically moves a centre by 0.1 eV, or by 0.3 for an early metal's d and 0.7 for a metal's p."}, "notes": ["Our DFT code projects the states on free atoms' orbitals, made orthogonal by Löwdin's method, and our own script averages over energy, so counts and shares are approximate.", "A shell's centre is the mean energy of the middle 80% of its filled states, over all its element's atoms, and its marks are the means around their 10% and 90% points. Its count includes its share of the bonds, so a formally empty shell has one too.", "Energies are from the Fermi level, and states are counted down to −12 eV, or −17 for Sb 5s and Sb 5p. A shell may have gaps between its marks, so its centre is a mean and needn't be a level. Weight in a distant band can pull a mark far out, and the centre too.", "Densities of states are of both spins, and are converged to about 5%, except beside narrow peaks and in dips. Those at the Fermi level are averaged over about 0.1 eV, so beside a steep edge they take in its tail.", "The rest of the states lies in shells that aren't named, such as most elements' outer s, or in no orbital, as between the atoms. Most metals' empty p shells aren't projected on, so their neighbours' counts and shares take in part of that weight.", "These states are calculated without spin–orbit coupling, which would split Sb 5p."], "caution": "The crystal's structure or ground state is in some doubt; see the notes after the results.", "values": {"filled_shells": {"Pd 4d": {"electrons_per_atom": 9.4, "centre_eV": -2.37, "lower_mark_eV": -4.6, "upper_mark_eV": -0.6}, "Ag 4d": {"electrons_per_atom": 9.8, "centre_eV": -4.23, "lower_mark_eV": -5.2, "upper_mark_eV": -1.8}, "Sb 5s": {"electrons_per_atom": 1.6, "centre_eV": -9.93, "lower_mark_eV": -11.5, "upper_mark_eV": -1.5}, "Sb 5p": {"electrons_per_atom": 3.0, "centre_eV": -4.93, "lower_mark_eV": -6.4, "upper_mark_eV": -1.6}}, "states_at_the_fermi_level_per_eV_per_atom": 0.97, "mean_states_per_eV_per_atom_in_ranges_from_the_fermi_level": {"−1.5 to 0 eV": 1.65, "−0.3 to 0 eV": 1.14, "0 to 0.3 eV": 0.65, "0 to 1.5 eV": 0.36}, "shares_at_the_fermi_level_percent": {"Pd 4d": 84, "Sb 5p": 2, "Ag 4d": 2, "Sb 5s": 1, "the rest": 11}, "states_at_the_fermi_level_per_eV_per_atom_of_its_element": {"Pd 4d": 1.09, "Ag 4d": 0.1, "Sb 5s": 0.13, "Sb 5p": 0.31}}, "structure": {"cell": {"a": 4, "c": 15.633}, "sites": [["Pd", "1a", 0, 0, 0], ["Pd", "1b", 0, 0, 0.5], ["Pd", "2g", 0, 0, 0.2484], ["Pd", "4i", 0, 0.5, 0.124], ["Pd", "4i", 0, 0.5, 0.3752], ["Ag", "1c", 0.5, 0.5, 0], ["Ag", "2h", 0.5, 0.5, 0.2486], ["Sb", "1d", 0.5, 0.5, 0.5]], "relaxed_in": "r²SCAN", "starting_structure": "a calculated one from the Alexandria database"}, "ground_state": {"method": "r²SCAN", "program": "our DFT code", "energy_above_hull_meV_per_atom": 27, "magnetic_order": "ferromagnetic", "kind_of_order_is_decided_in_this_method": false}, "notes_on_the_results": {"notes": ["Within 1.5 eV of the Fermi level the density of states, per eV and atom and averaged over about 0.1 eV, is highest (2.37) at −0.75 eV. Within 1.5 eV of the Fermi level it is lowest (0.22) at +0.45 eV.", "The remaining notes are on the crystal's structure and ground state.", "The magnetic order is undecided, since the lowest states are too close to rank with confidence. DFT often gives a metal weak moments that the real one lacks, so this one's may not be real."]}, "run_times": {"this_property": ["Our DFT code, r²SCAN single point with density of states, 2 runs (16 atoms, 1,445-point k-mesh for the density of states, spin-polarised): 1.9 min (243 k-points) and 3.9 min (784 k-points) on 16 vCPUs (Intel Xeon)."]}}